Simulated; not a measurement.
{"material": "amorphous SiO₂/largely crystalline HfO₂ with an oxide layer of 50% Hg and 50% Lu", "family": "dipole layers between amorphous silica and largely crystalline hafnia", "design": {"dopant": "Lu", "codopant": "Hg", "share": 50}, "added_cations_1e14_per_cm2": {"Hg": 3.63, "Lu": 3.63}, "method": "Learned potentials made this structure. NEP89 quenched the two films, and PET-MAD relaxed them, and then, with every mass set to 25 u, melted the middle of the stack at 5000 K, held it at 3200 K for 4.5 ps, cooled it to 1400 K in 9 ps and then to 100 K, and relaxed it. r²SCAN at 500 eV (PAW, Γ point, dipole correction) then relaxed it for up to 12 steps, towards 0.12 eV/Å. Atoms tagged 0 stayed where the potentials put them, and those tagged 2 moved as one body. The undoped stacks' and crystalline oxides' values were calculated beforehand in the DFT code, with the same PAW files. A threshold shift is the vacuum step of a blank, which is the same stack with a layer of HfO₂, less this stack's.", "check_against_measurements": "This method missed its check: for six elements, differences between mean shifts were 0.32 V off, where 0.25 was allowed and predicting no change gives 0.44. That supports a large change's direction, and not its size. The other quantities are unchecked. No measured shift was compared for Hg. No measured shift was compared for Lu.", "limits": "There is no silicon channel, gate metal or fixed charge, and the layer was put at the interface by hand. The potentials have no explicit long-range electrostatics. PET-MAD's energies favour large dipoles more than r²SCAN's do, so it probably exaggerates differences between layers. The slab's free faces can set its gap. The melt's height is fixed by an assumed volume for each oxide, which the added thickness mostly repeats.", "note": "This is one small glass. Its step scatters from glass to glass by 0.6 to 1.2 V, depending on the layer, so only the mean of many is a prediction. A state's shares are as the DFT code divides it among the atoms, and another division would give other shares.", "zero_of_the_shifts": "The blank only adds HfO₂ to HfO₂, which should shift nothing, yet its vacuum step lies 0.26 ± 0.05 V from that of the stack with no layer, for an unknown cause. So the zero of these shifts is unsure by about that much, and those from the blank were mostly more negative than the measured ones.", "left_out_of_the_mean_because": "the gap was under 0.2 eV", "r2SCAN": {"vacuum_step_hafnia_less_silica_eV": -1.696, "slab_gap_eV": 0.026, "highest_filled_state_shares": {"Si": 0.03, "O": 0.95, "Hf": 0.0, "Lu": 0.0, "Hg": 0.01}, "lowest_empty_state_shares": {"Si": 0.01, "O": 0.89, "Hf": 0.01, "Lu": 0.02, "Hg": 0.07}, "threshold_shift_V": 1.075, "largest_force_left_eV_per_angstrom": 0.114, "dopants": {"Hg": {"effective_coordination_number": 2.68, "oxygen_bond_angstrom": 2.234, "share_of_its_oxygens_on_Si": 0.69, "share_of_its_oxygens_on_Hf": 0.38}, "Lu": {"effective_coordination_number": 5.0, "oxygen_bond_angstrom": 2.197, "share_of_its_oxygens_on_Si": 0.72, "share_of_its_oxygens_on_Hf": 0.44}}, "Si_O_Si_bridges": 40, "oxygens_on_one_Si": 17, "O_O_bonds": 0}, "structure_from_the_learned_potentials": {"cell_angstrom": [10.5, 10.5, 29.0], "elements": "Si O O Si Si O O O O Si O O O Si O Si O Si O O O O Si O Si Si Si Si O O Si O O O Si Si Si Si O O O O Si O O O Si O O O O O O O O Si O O O O O O O O O Si O Si O Si O Si O O O Hf O O Hf O Hf Hf Hf O O Hf Hf O Hf O O O Hf O Hf O O O O O Hf Hf O O Hf O Hf O O O O O O Hf Hf O O Hf O O O O O Hf O Hf O O O Hf O Hf O O O Hf Hf O O Hf O O O O Lu O O Hg O O O Lu O O Hg O Hg Lu Lu O Hg O", "tags": "011110101110101011011100011100110011010010000101001111111101111000100001212211212121211222211211112122212211112111122122121122222212211212112121111111111111111111", "positions_angstrom": [[6.169, 8.598, 8.421], [8.626, 6.163, 13.075], [0.952, 2.059, 14.379], [9.6, 6.682, 11.858], [0.436, 6.114, 16.356], [3.147, 6.063, 6.662], [0.321, 3.616, 18.359], [7.966, 6.501, 5.919], [5.313, 8.215, 9.782], [0.743, 0.648, 13.712], [9.452, 5.146, 16.388], [3.481, 0.656, 8.082], [0.446, 6.321, 18.046], [1.668, 5.991, 7.352], [7.903, 8.808, 14.499], [1.436, 3.488, 6.053], [9.065, 0.855, 10.064], [9.253, 1.106, 11.675], [7.749, 8.847, 8.612], [3.954, 7.967, 14.338], [5.278, 1.189, 10.08], [2.64, 8.706, 10.133], [9.06, 3.06, 6.399], [9.16, 4.525, 7.043], [2.323, 1.757, 8.269], [10.235, 3.69, 11.013], [4.569, 6.853, 13.278], [1.602, 8.295, 8.917], [2.502, 4.258, 5.04], [5.231, 5.897, 5.262], [9.043, 8.005, 9.236], [1.237, 3.314, 11.442], [0.892, 1.212, 8.791], [1.892, 6.64, 8.832], [4.056, 8.364, 10.809], [8.443, 10.318, 14.221], [6.396, 6.218, 6.406], [3.498, 0.204, 12.797], [6.425, 4.864, 7.343], [9.197, 1.808, 7.432], [10.028, 5.261, 11.153], [5.918, 7.503, 7.262], [6.14, 3.351, 6.766], [2.119, 2.193, 6.717], [5.834, 2.175, 7.836], [2.859, 2.768, 9.47], [3.899, 4.96, 5.689], [1.922, 8.91, 7.501], [10.445, 3.09, 5.458], [4.702, 3.563, 6.017], [4.656, 0.58, 13.872], [2.952, 1.301, 11.758], [9.195, 2.747, 11.9], [7.317, 8.723, 18.221], [4.034, 7.023, 11.747], [2.702, 2.753, 11.096], [3.762, 3.711, 11.877], [9.918, 3.244, 9.491], [7.493, 2.953, 5.884], [3.99, 5.445, 13.809], [1.523, 4.799, 16.366], [0.029, 8.666, 9.341], [4.281, 9.516, 11.976], [9.209, 6.753, 8.25], [0.376, 6.528, 6.432], [5.028, 0.92, 8.5], [8.679, 7.469, 10.739], [9.854, 1.72, 8.914], [5.696, 10.062, 8.0], [9.309, 6.097, 6.802], [1.32, 4.409, 7.413], [4.279, 3.897, 13.429], [7.334, 10.134, 22.142], [6.138, 7.14, 13.454], [2.08, 2.399, 23.908], [5.584, 3.77, 22.433], [7.57, 6.218, 17.98], [2.143, 8.784, 20.339], [3.836, 6.354, 23.536], [5.145, 9.302, 16.365], [2.084, 3.769, 22.435], [3.958, 7.493, 16.408], [9.083, 9.021, 22.435], [3.795, 5.972, 17.957], [5.587, 5.209, 23.959], [5.609, 9.807, 18.338], [0.368, 7.619, 19.802], [7.332, 7.609, 21.951], [0.336, 6.356, 23.536], [0.331, 7.608, 21.951], [9.084, 7.65, 23.908], [0.345, 7.61, 12.228], [2.211, 10.145, 18.482], [5.586, 10.459, 23.958], [2.049, 4.84, 18.476], [5.55, 8.787, 20.207], [9.106, 8.719, 20.357], [9.08, 3.59, 20.355], [2.081, 7.649, 23.91], [1.968, 7.196, 16.002], [2.083, 9.02, 22.437], [7.336, 6.355, 23.535], [3.829, 7.608, 21.952], [4.099, 0.524, 18.996], [0.334, 1.106, 23.533], [0.334, 10.133, 22.145], [0.25, 2.347, 19.886], [5.492, 3.159, 20.221], [2.092, 3.625, 20.32], [9.203, 6.274, 19.918], [0.33, 2.357, 21.949], [5.863, 3.524, 13.5], [1.801, 1.09, 19.824], [9.113, 4.911, 18.396], [7.442, 7.395, 19.748], [9.084, 10.459, 23.959], [3.827, 2.357, 21.949], [5.825, 5.13, 17.734], [0.336, 4.885, 22.146], [2.085, 10.458, 23.959], [6.667, 0.943, 18.54], [5.581, 2.4, 23.904], [2.104, 6.272, 19.961], [3.872, 7.289, 19.854], [2.087, 5.207, 23.96], [3.834, 1.106, 23.534], [9.081, 2.4, 23.904], [3.834, 4.884, 22.145], [5.582, 7.65, 23.907], [9.084, 3.771, 22.433], [5.646, 6.237, 19.738], [7.335, 1.107, 23.532], [3.833, 10.133, 22.145], [7.327, 0.69, 15.017], [3.676, 8.54, 18.21], [5.583, 9.021, 22.434], [3.673, 2.305, 19.765], [7.329, 2.36, 21.948], [10.034, 10.375, 14.541], [7.381, 2.353, 19.733], [9.085, 5.209, 23.959], [9.184, 1.249, 19.41], [7.335, 4.886, 22.143], [7.465, 3.747, 18.36], [5.75, 2.184, 15.102], [10.069, 7.227, 15.484], [0.22, 0.656, 12.162], [6.163, 2.978, 10.604], [8.207, 0.296, 12.625], [2.132, 10.235, 13.626], [5.709, 6.502, 16.214], [5.774, 9.281, 14.341], [3.241, 3.248, 18.056], [5.642, 3.625, 16.552], [7.183, 4.975, 11.853], [2.006, 0.79, 16.957], [1.323, 7.714, 14.004], [8.042, 6.701, 15.086], [2.072, 2.696, 15.988], [0.506, 9.041, 18.337], [9.051, 10.007, 18.155], [3.642, 2.965, 14.586]]}, "structure_after_r2SCAN": {"cell_angstrom": [10.5, 10.5, 29.0], "elements": "Si O O Si Si O O O O Si O O O Si O Si O Si O O O O Si O Si Si Si Si O O Si O O O Si Si Si Si O O O O Si O O O Si O O O O O O O O Si O O O O O O O O O Si O Si O Si O Si O O O Hf O O Hf O Hf Hf Hf O O Hf Hf O Hf O O O Hf O Hf O O O O O Hf Hf O O Hf O Hf O O O O O O Hf Hf O O Hf O O O O O Hf O Hf O O O Hf O Hf O O O Hf Hf O O Hf O O O O Lu O O Hg O O O Lu O O Hg O Hg Lu Lu O Hg O", "tags": "011110101110101011011100011100110011010010000101001111111101111000100001212211212121211222211211112122212211112111122122121122222212211212112121111111111111111111", "positions_angstrom": [[6.169, 8.598, 8.421], [8.536, 6.189, 13.054], [0.797, 2.037, 14.23], [9.5, 6.663, 11.837], [0.404, 6.084, 16.193], [3.147, 6.063, 6.662], [0.234, 3.554, 18.083], [7.966, 6.501, 5.919], [5.308, 8.205, 9.769], [0.656, 0.607, 13.596], [9.45, 5.104, 16.136], [3.481, 0.656, 8.082], [0.361, 6.244, 17.87], [1.668, 5.991, 7.352], [7.787, 8.78, 14.371], [1.436, 3.488, 6.053], [9.009, 0.835, 9.997], [9.183, 1.08, 11.6], [7.749, 8.847, 8.612], [3.82, 7.947, 14.16], [5.269, 1.184, 10.079], [2.632, 8.786, 10.03], [9.06, 3.06, 6.399], [9.16, 4.525, 7.043], [2.323, 1.757, 8.269], [10.172, 3.675, 11.017], [4.424, 6.816, 13.123], [1.548, 8.275, 8.924], [2.502, 4.258, 5.04], [5.231, 5.897, 5.262], [9.006, 7.993, 9.232], [1.182, 3.316, 11.434], [0.892, 1.212, 8.791], [1.892, 6.64, 8.832], [4.016, 8.37, 10.732], [8.374, 10.278, 14.112], [6.396, 6.218, 6.406], [3.412, 0.216, 12.684], [6.425, 4.864, 7.343], [9.197, 1.808, 7.432], [9.964, 5.246, 11.172], [5.918, 7.503, 7.262], [6.14, 3.351, 6.766], [2.119, 2.193, 6.717], [5.834, 2.175, 7.836], [2.834, 2.815, 9.422], [3.899, 4.96, 5.689], [1.767, 8.893, 7.466], [10.445, 3.09, 5.458], [4.702, 3.563, 6.017], [4.582, 0.605, 13.737], [2.876, 1.291, 11.632], [9.129, 2.709, 11.868], [7.225, 8.721, 17.962], [3.877, 6.999, 11.605], [2.637, 2.773, 11.036], [3.717, 3.71, 11.795], [9.896, 3.242, 9.486], [7.493, 2.953, 5.884], [3.853, 5.436, 13.718], [1.468, 4.785, 16.148], [-0.001, 8.651, 9.363], [4.232, 9.498, 11.921], [9.209, 6.753, 8.25], [0.376, 6.528, 6.432], [5.028, 0.92, 8.5], [8.592, 7.44, 10.708], [9.854, 1.72, 8.914], [5.696, 10.062, 8.0], [9.309, 6.097, 6.802], [1.32, 4.409, 7.413], [4.197, 3.896, 13.348], [7.225, 10.099, 21.875], [6.002, 7.11, 13.25], [1.971, 2.363, 23.641], [5.475, 3.734, 22.166], [7.555, 6.204, 17.649], [2.045, 8.736, 20.067], [3.727, 6.318, 23.268], [5.068, 9.237, 16.121], [1.975, 3.733, 22.168], [3.884, 7.449, 16.196], [8.974, 8.985, 22.168], [3.706, 5.929, 17.724], [5.477, 5.173, 23.692], [5.51, 9.785, 18.082], [0.274, 7.59, 19.569], [7.223, 7.573, 21.684], [0.227, 6.32, 23.268], [0.222, 7.572, 21.684], [8.974, 7.614, 23.641], [0.228, 7.652, 12.149], [2.112, 10.079, 18.23], [5.476, 10.423, 23.691], [1.98, 4.788, 18.295], [5.453, 8.758, 19.938], [9.008, 8.697, 20.072], [8.985, 3.562, 20.069], [1.972, 7.613, 23.643], [1.818, 7.167, 15.821], [1.974, 8.984, 22.17], [7.226, 6.319, 23.267], [3.719, 7.572, 21.685], [3.985, 0.466, 18.757], [0.225, 1.07, 23.266], [0.225, 10.097, 21.878], [0.133, 2.279, 19.623], [5.377, 3.137, 19.942], [1.976, 3.571, 20.056], [9.087, 6.237, 19.701], [0.221, 2.321, 21.682], [5.784, 3.572, 13.435], [1.676, 1.036, 19.542], [9.037, 4.865, 18.234], [7.363, 7.4, 19.492], [8.975, 10.423, 23.692], [3.718, 2.321, 21.682], [5.76, 5.124, 17.553], [0.226, 4.849, 21.878], [1.975, 10.422, 23.692], [6.528, 0.949, 18.263], [5.472, 2.364, 23.637], [2.034, 6.225, 19.749], [3.781, 7.26, 19.615], [1.978, 5.171, 23.693], [3.725, 1.07, 23.266], [8.972, 2.364, 23.637], [3.725, 4.848, 21.878], [5.472, 7.614, 23.64], [8.975, 3.735, 22.166], [5.591, 6.218, 19.459], [7.226, 1.071, 23.264], [3.724, 10.097, 21.878], [7.285, 0.672, 14.907], [3.579, 8.496, 17.96], [5.474, 8.985, 22.167], [3.57, 2.239, 19.519], [7.22, 2.324, 21.681], [9.969, 10.286, 14.427], [7.258, 2.319, 19.477], [8.976, 5.173, 23.692], [9.056, 1.218, 19.104], [7.226, 4.85, 21.876], [7.353, 3.764, 18.149], [5.692, 2.146, 14.963], [9.906, 7.183, 15.435], [0.149, 0.59, 12.047], [6.112, 3.02, 10.534], [8.139, 0.243, 12.525], [2.062, 10.226, 13.511], [5.623, 6.466, 15.989], [5.667, 9.274, 14.083], [3.144, 3.192, 17.817], [5.542, 3.604, 16.384], [6.987, 5.141, 11.679], [1.917, 0.688, 16.679], [1.142, 7.747, 13.921], [7.802, 6.715, 14.995], [1.954, 2.638, 15.837], [0.41, 8.971, 18.071], [8.988, 9.97, 17.83], [3.543, 2.935, 14.463]]}, "run_times": ["melt and quench of 2 cells with the learned potential PET-MAD, 64 runs (162 atoms): 2,402 to 5,779 s each on 4 vCPUs (AMD EPYC, Intel Xeon).", "r²SCAN relaxation, 122 runs (162 atoms): 155 to 1,559 s each on 16 vCPUs (AMD EPYC, Intel Xeon).", "HSE06 single point, 3 runs (162 atoms): 502 to 911 s each on 16 vCPUs (AMD EPYC, Intel Xeon)."]}